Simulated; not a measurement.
{"formula": "Li2CaPaF8", "space_group": "I-4", "property": "effective masses", "method": {"name": "r²SCAN without spin–orbit coupling or phonons, as the bare bands' conductivity masses, averaged over each edge's carriers at 300 K", "program": "The DFT code and BoltzTraP2 26.3.1"}, "notes": ["A carrier's mass is the harmonic mean over directions.", "The distance to the next band is the least at one k-point, among the states within 0.1 eV of the edge.", "A density-of-states mass is that of one band with both spins which would hold as many carriers.", "The moments are held in their order, which a real crystal may have lost at 300 K. Another order, even of nearly the same energy, can halve or double a heavy mass.", "Values are capped at 50 mₑ. A heavier mass is only rough, and the interpolation's noise can make it far too light.", "In reality an actinide's 5f bands are much changed by spin–orbit coupling and by correlation, which are left out, so the figures for any edge that is made of them are only a rough guide.", "Coordinates of k are in the reciprocal axes of the conventional cell.", "The remaining notes are on the crystal's structure and ground state.", "Few compounds of Pa have been made, so a missing competing phase is likelier than usual.", "A partly filled 5f shell has several states in r²SCAN, and a calculation can end in one that is up to 0.1 eV per atom above the lowest, with another gap and another ranking of the magnetic orders.", "r²SCAN puts the filled 5f levels of protactinium too high and the empty ones too low, so the real gap may be much wider than r²SCAN's, as it was by 1.5 to 2 eV in our tests of three dioxides.", "With spin–orbit coupling a gap in r²SCAN is usually too narrow, so it needn't be nearer the real one than the gap without.", "r²SCAN can choose the wrong magnetic order, or give one to a crystal that really has none."], "caution": "Some of these results are doubtful; see the notes after them.", "values": {"electron_mass_mₑ": "over 50", "electron_masses_by_direction_mₑ": {"in the ab plane": "over 50", "along c": "over 50"}, "electron_density_of_states_mass_mₑ": 30, "effective_density_of_conduction_states_at_300_K_per_cm3": 4.2e+21, "conduction_bottom_at": "Γ", "distance_to_the_next_conduction_band_of_its_spin_eV": 0.09, "distance_to_the_conduction_bottom_of_the_other_spin_eV": 0.64, "hole_mass_mₑ": "over 50", "hole_masses_by_direction_mₑ": {"in the ab plane": "over 50", "along c": "over 50"}, "hole_density_of_states_mass_mₑ": 37, "effective_density_of_valence_states_at_300_K_per_cm3": 5.5e+21, "valence_top_at": "zone-boundary point k = (0, 0, 1)", "distance_to_the_next_valence_band_of_its_spin_eV": "over 3", "distance_to_the_valence_top_of_the_other_spin_eV": "over 3"}, "structure": {"cell": {"a": 5.229, "c": 11.032}, "sites": [["Li", "2a", 0, 0, 0], ["Li", "2c", 0, 0.5, 0.25], ["Ca", "2b", 0, 0, 0.5], ["Pa", "2d", 0, 0.5, 0.75], ["F", "8g", 0.1575, 0.276, 0.9173], ["F", "8g", 0.1609, 0.7784, 0.3267]], "relaxed_in": "r²SCAN", "starting_structure": "a calculated one, made by putting other elements into a structure from the Materials Project or the Crystallography Open Database and relaxing it with the learned potential PET-OMat"}, "ground_state": {"method": "r²SCAN", "program": "dft", "energy_above_hull_meV_per_atom": 0, "magnetic_order": "ferromagnetic", "kind_of_order_is_decided_in_this_method": false}, "notes_on_the_results": {"notes": ["Electrons, whose edge lies at Γ: 1100 mₑ in the ab plane and 360 along c, with a harmonic mean of 670. Their density-of-states mass, that of one band with both spins which would hold as many carriers as all their valleys do, is 30.3 mₑ. At the edge's own wavevector, the next band of its spin lies 0.14 eV higher. Among the states within 0.1 eV of the edge, that vertical distance falls to about 0.09 eV. The other spin's edge lies about 0.64 eV higher.", "The valence band comes within 0.02 eV of its top at Γ too.", "Holes, whose edge lies at the zone-boundary point k = (0, 0, 1): 5900 mₑ in the ab plane and 9100 along c, with a harmonic mean of 6700. Their band comes within 0.02 eV of that edge at Γ, where the gap counts as direct. Their density-of-states mass, that of one band with both spins which would hold as many carriers as all their valleys do, is 36.5 mₑ. At the edge's own wavevector, the next band of its spin lies 5.45 eV lower. Among the states within 0.1 eV of the edge, that vertical distance falls to about 5.37 eV. The other spin's edge lies about 5.37 eV lower.", "The gap of these bands, 1.02 eV, is well under HSE06's, 3.36, so their edges may be other states than the real ones, or have other shapes.", "The remaining notes are on the crystal's structure and ground state.", "The ground state's moments on protactinium are the spins alone, without the orbital moments that spin–orbit coupling brings. The real moments on protactinium, and their order, may be quite different, or they may vanish.", "The magnetic order is undecided, since the lowest states are too close to rank with confidence."], "on_the_method": {"known_error": "We have no test on magnets or on bands as narrow as its electrons' and holes', whose masses depend strongly on the functional, and whose real carriers often hop as small polarons."}}, "run_times": {"this_property": ["r²SCAN single point with band energies, 4 runs (12 atoms, 256 k-points, spin-polarised): from 12 s (bands at 67 k-points) to 76 s (bands at 320 k-points) on 16 vCPUs, summing to 2.7 min.", "BoltzTraP2, band interpolation and Boltzmann transport (12 atoms, 4 bands, 67 irreducible k-points): 5 s on 4 vCPUs (Intel Xeon).", "Together these used 43 vCPU-minutes."]}}